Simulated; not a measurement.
{"formula": "PdIrVO6", "space_group": "P-31c", "property": "effective masses", "method": {"name": "r²SCAN without spin–orbit coupling or phonons, as the bare bands' conductivity masses, averaged over each edge's carriers at 300 K", "program": "The DFT code and BoltzTraP2 26.3.1"}, "notes": ["A carrier's mass is the harmonic mean over directions.", "The distance to the next band is the least at one k-point, among the states within 0.1 eV of the edge.", "Spin–orbit coupling on its heavy atoms can change the masses markedly.", "Coordinates of k are in the reciprocal axes of the conventional cell.", "The remaining notes are on the crystal's structure and ground state.", "The ground state's two gaps alone don't show whether spin–orbit coupling has inverted the bands.", "With spin–orbit coupling a gap in r²SCAN is usually too narrow, unless the bands are inverted, so it needn't be nearer the real one than the gap without."], "caution": "Some of these results are doubtful; see the notes after them.", "values": {"electron_mass_mₑ": 0.81, "electron_masses_by_direction_mₑ": {"in the ab plane": 1.5, "along c": 0.41}, "electron_density_of_states_mass_mₑ": 2.2, "effective_density_of_conduction_states_at_300_K_per_cm3": 7.9e+19, "conduction_bottom_at": "M", "distance_to_the_next_conduction_band_eV": 0.43, "hole_mass_mₑ": 1.9, "hole_masses_by_direction_mₑ": {"in the ab plane": 2.1, "along c": 1.8}, "hole_density_of_states_mass_mₑ": 13, "effective_density_of_valence_states_at_300_K_per_cm3": 1.2e+21, "valence_top_at": "near k = (0.34, 0.32, 0)", "distance_to_the_next_valence_band_eV": 0.0}, "structure": {"cell": {"a": 4.865, "c": 8.974}, "sites": [["Pd", "2b", 0, 0, 0], ["Ir", "2c", "1/3", "2/3", 0.25], ["V", "2d", "2/3", "1/3", 0.25], ["O", "12i", 0.0157, 0.3506, 0.6293]], "relaxed_in": "r²SCAN", "starting_structure": "a calculated one from the Alexandria database"}, "ground_state": {"method": "r²SCAN", "program": "dft", "energy_above_hull_meV_per_atom": 92, "magnetic_order": "none"}, "notes_on_the_results": {"notes": ["Two bands meet at the valence top, to within 5 meV.", "HSE06 puts the valence top at M, so the holes' masses may differ from these.", "The gap of these bands, 0.20 eV, is well under HSE06's with spin–orbit coupling, 0.55, so their edges may be other states than the real ones, or have other shapes.", "The remaining notes are on the crystal's structure and ground state.", "In r²SCAN, a gap as narrow as this crystal's is often half the real one, or less."], "on_the_method": {"known_error": "These bands' gap is far from HSE06's, which our tests don't cover, and a light band's mass can then be off by a factor of two or more."}}, "run_times": {"this_property": ["r²SCAN single point with band energies, 6 runs (18 atoms, 150 k-points): from 8 s (bands at 50 k-points) to 26 s (bands at 320 k-points) on 16 vCPUs, summing to 1.8 min.", "r²SCAN single point with band energies (18 atoms, 150 k-points, bands at 1 k-point): 21 s on 4 vCPUs (Intel Xeon).", "BoltzTraP2, band interpolation and Boltzmann transport (18 atoms, 6 bands, 659 irreducible k-points): 55 s on 4 vCPUs (AMD EPYC).", "Together these used 34 vCPU-minutes."]}}